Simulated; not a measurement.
{"formula": "Hf4Co3Ru", "space_group": "I4/mmm", "property": "magnetic ground state among collinear orders", "method": {"name": "r²SCAN", "program": "dft", "known_error": "On metals of V to Ni other than oxides and halides in our tests, it told rightly whether a magnet has a net moment or is an antiferromagnet in 82 of 96, made strong magnets' net moments 14% too large on average, and gave moments to 13 of 22 that have no magnetic order. Its competing phases and elements may have used any of our builds. Put on one zero, their energies agreed within 0.13 meV per atom in nine of ten, but about one magnetic run in fifty ended in another state."}, "notes": ["The moments are spins alone, and a site's is that within a sphere whose radius is about 0.4 of its atom's shortest bond.", "A label such as Co1 counts that element's sites, in the structure's order.", "The values with spin–orbit coupling rest on a further run, with no atom moved and the spins started along c. All the others leave it out.", "The polarisation is averaged over about 0.1 eV.", "Moments that are too large can reverse the polarisation's sign, as they do in iron.", "r²SCAN puts the magnetic metals Cr, Fe and Co too low in energy beside many of their compounds, so one that has been made can seem unstable, most of all where that element is among its competing phases.", "In our tests r²SCAN made most magnetic metals' net moments too large, a few by over half. A weak moment can be several times too large, and even a large one may not be real."], "caution": "Some of these results are doubtful; see the notes after them.", "structure": {"cell": {"a": 4.508, "c": 12.757}, "sites": [["Hf", "8g", 0, 0.5, 0.1262], ["Co", "2a", 0, 0, 0], ["Co", "4e", 0, 0, 0.2491], ["Ru", "2b", 0, 0, 0.5]], "relaxed_in": "r²SCAN", "starting_structure": "a calculated one from the Alexandria database"}, "values": {"magnetic_order": "ferromagnetic", "kind_of_order_is_decided_in_this_method": true, "net_moment_μB_per_formula_unit": 3.05, "magnetisation_T": 0.27, "site_moments_μB": {"Hf": -0.14, "Co1": 1.43, "Co2": 1.43, "Ru": 0.22}, "spin_polarisation_at_fermi_level_percent": 64, "with_spin_orbit": {"sizes_of_spin_moments_μB": {"Co": 1.43, "Ru": 0.22}, "net_spin_moment_μB_per_formula_unit": 2.99}, "without_it_on_the_same_k_points": {"sizes_of_spin_moments_μB": {"Co": 1.43, "Ru": 0.22}, "net_spin_moment_μB_per_formula_unit": 2.97}, "list_of_orders": [{"order": "parallel spins", "energy_meV_per_magnetic_atom": 0}, {"order": "spins opposed in half of the Co1–Co2 pairs at 3.17 Å, none of the Co2–Co2 pairs at 3.19 Å and none of the Co1–Co1 pairs at 4.51 Å", "energy_meV_per_magnetic_atom": 52}, {"order": "spins opposed in all of the Co1–Co2 pairs at 3.17 Å, none of the Co2–Co2 pairs at 3.19 Å and none of the Co1–Co1 pairs at 4.51 Å", "energy_meV_per_magnetic_atom": 61}]}, "ground_state": {"method": "r²SCAN", "program": "dft", "energy_above_hull_meV_per_atom": 21}, "notes_on_the_results": {"notes": ["By their coarse meshes of k-points, the list's energies can be several meV off.", "This is the lowest state found from 11 collinear starts. The list's distances and energies, per Co, are from rougher runs with fewer k-points, on the structure relaxed from parallel spins. With the two compared states relaxed and with the full k-points, the best other state lies 48 meV per Co higher. The list leaves out further states, from +64 up."]}}